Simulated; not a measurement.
{"step": "Ru(C2H5)Cp(CO)2* → Ru(cyclo[CCHCHCHCH])(C2H5)(CO)2* + H*", "abbreviations": {"Cp": "cyclopentadienyl, C5H5"}, "face": "Ru(10-11)", "about": "Part of a network of reactions for the thermal atomic layer deposition of Ru on itself. The slab was cut from the crystal at rev-vdW-DF2's lattice (a = 2.711, c = 4.276 Å), and is 6.5 Å thick, with its lowest 50% of atoms held. In rev-vdW-DF2 its surface energy is 10% above that of the lowest face that was tried, (0001). In rev-vdW-DF2's tests of this slab with Cl, CO and an adatom, a finer k-mesh than the energies' moved an energy of adsorption by up to 0.02 eV (1.0%), a wider cell (where the site was the same) by 0.008 eV (0.4%), and more held layers by 0.09 eV (4.8%), where the percentages are of those energies' mean size.", "method": "Plane-wave PAW DFT in our DFT code. rev-vdW-DF2 made the structures and vibrations, from starts that learned potentials proposed, and r²SCAN+rVV10, optB88-vdW and RPBE are single points on those structures. optB88-vdW is close kin to rev-vdW-DF2, so their agreement shows little, and RPBE has no dispersion, so it binds large fragments too weakly. A star marks what is adsorbed. Each fragment is alone in its cell on a clean face, where a film that grows is crowded and rough. Energies are electronic, with no zero-point energy unless they say so. The slab is Ru96, with its lowest 48 atoms held, in a cell of 1.59 nm² by 25 Å, with a dipole correction. Its k-mesh is 2×2 shifted for structures and 2×2 shifted for energies, which are extrapolated from a Gaussian smearing of 0.2 eV. Each energy had a search for lower electronic states. rev-vdW-DF2's also tested for a magnet, and the other methods have spin only where it found one. Wavenumbers are with the slab held still, so by the reduced mass the stretch of a bond to one of its atoms is too low, by up to about half where that atom is much the lighter. Reactants and products are each at their lowest found, and apart, from runs that aren't among those timed here. For a metal complex that any cycle doses, a whole silane, H2, O2, O3 and N2O, that is only among the forms in which it lands from the gas. Free molecules and solids were relaxed in rev-vdW-DF2 too, in cells and meshes of their own, and each method has one cutoff for them and the slab. Atoms count as bonded within 1.22 times the sum of their covalent radii plus 0.1 Å, and hollows of different stacking aren't told apart.", "search": "The learned potential PET-MAD began 18 scans and 40 guesses with the bonds half made, and refined the lowest, which it also tried at 24 other places. Another learned potential climbed from 32 copies of the lowest tops. A second search began from a low pose of Ru(C2H5)Cp(CO)2* that DFT had relaxed. DFT tried 6 of the lowest paths, and a lower one may exist. Moves between sites and conformers are taken to be faster than the step. One calculator jumped between all these structures, which is the likely cause of any warning on its trajectory's energy.", "known_errors": ["Against 15 barriers of small molecules on Ru, Rh, Ir and NiAl, derived from measurements (three are those of functionals that match molecular beams, one of them RPBE), the mean absolute error was 0.41 eV (46% of the mean size) in rev-vdW-DF2, 0.50 (55%) in r²SCAN+rVV10, 0.35 (39%) in optB88-vdW and 0.16 (18%) in RPBE. On average rev-vdW-DF2 put the 7 from the gas 0.56 eV (77%) too low, the 5 splittings on the surface 0.29 eV (31%) too low and the 3 recombinations 0.28 eV (22%) too high. In rev-vdW-DF2, 29 differences between them of over 0.2 eV (0.87 on average) were 58% off, and 86% had the right sign. So rev-vdW-DF2 missed our pass mark (0.2 eV and 25%, with differences under 50% off and 85% right in sign). RPBE met it. Trends between faces are barely tested. No measured case had a halogen, a precursor or a large ligand, or was on Mo or a silicide.", "In all 26 whole reactions that were checked against tabulated enthalpies (of metal halides, carbonyls and RuO₄), all four methods put the way from the gaseous precursor to the film too far uphill, by a mean 1.6 to 1.9 eV a molecule (47% to 57% of the mean size). Their spread doesn't show this error, and how it's shared among the steps is unknown.", "A random 162 steps were searched again on PET-MAD alone, about three times as hard and from another seed. In rev-vdW-DF2 its top was over 0.1 eV lower (about 14% of a typical barrier) in 24, and that much higher in 11. Only 10 of the lower ones were converged saddles that lead to the products, and those were at most 0.5 eV lower.", "As a test of the program alone, VASP made r²SCAN+rVV10 single points on the same structures for 1099 steps of smaller fragments without spin. Its barriers differed from our DFT code's by a mean 0.004 eV (0.6% of their mean size), and by at most 0.03."], "outcome": "The top is a saddle that was converged on DFT's forces, with a negative curvature along its mode. DFT relaxations from its two sides gave the structures before and after it. Those could stop at 0.05 eV/Å, so either may be a shelf and no true minimum.", "top_above_the_reactants_eV": {"rev-vdW-DF2": 0.13, "r²SCAN+rVV10": 0.07, "optB88-vdW": 0.23, "RPBE": 0.28, "range": "0.21 eV, 118% of their mean size (0.16 eV without RPBE)"}, "top_above_the_free_molecule_eV": {"rev-vdW-DF2": -3.46, "r²SCAN+rVV10": -4.08, "optB88-vdW": -3.05, "RPBE": -0.45, "range": "3.63 eV, 132% of their mean size (1.03 eV without RPBE)", "signs": "agree"}, "reaction_energy_eV": {"rev-vdW-DF2": -1.54, "r²SCAN+rVV10": -1.69, "optB88-vdW": -1.5, "RPBE": -1.41, "range": "0.28 eV, 18% of their mean size (0.19 eV without RPBE)", "signs": "agree"}, "rates": {"about": "By transition-state theory, at kT/h over the highest in free energy of the top and the two sides, with no tunnelling, diffusion or count of equivalent paths. Where two fragments meet, a constant is per site, and is to be multiplied by both coverages. The adsorbate's atoms vibrate harmonically on a rigid slab, with imaginary modes and those under 50 cm⁻¹ raised to that, which understates the entropy of what is loosely bound.", "°C": [200, 300, 400], "forward": {"rev-vdW-DF2_zero_point_change_to_the_top_eV": -0.18, "rev-vdW-DF2_prefactor_over_the_top_at_300_°C_per_s": "8.3e+12", "log10_rate_constant_per_s": {"rev-vdW-DF2": [13.0, 13.1, 13.1], "r²SCAN+rVV10": [13.0, 13.1, 13.1], "optB88-vdW": [12.3, 12.5, 12.6], "RPBE": [11.7, 12.0, 12.2], "range": [1.3, 1.1, 0.9], "range_without_RPBE": [0.7, 0.6, 0.5]}}, "backward": {"rev-vdW-DF2_zero_point_change_to_the_top_eV": -0.04, "rev-vdW-DF2_prefactor_over_the_top_at_300_°C_per_s": "6.2e+12", "log10_rate_constant_per_s": {"rev-vdW-DF2": [-5.0, -1.8, 0.4], "r²SCAN+rVV10": [-6.7, -3.2, -0.8], "optB88-vdW": [-5.3, -2.1, 0.2], "RPBE": [-4.9, -1.8, 0.4], "range": [1.8, 1.4, 1.2], "range_without_RPBE": [1.7, 1.4, 1.2]}}, "from_the_gas": {"about": "Of an ideal gas that is trapped at every collision, and then either leaves or takes this step, on 15 sites a nm².", "collisions_per_site_and_s_at_10_Pa": [5100.0, 4600.0, 4300.0], "log10_chance_per_collision": {"rev-vdW-DF2": [0.0, 0.0, 0.0], "r²SCAN+rVV10": [0.0, 0.0, 0.0], "optB88-vdW": [0.0, 0.0, 0.0], "RPBE": [-0.3, -1.3, -2.0], "range": [0.3, 1.3, 2.0], "range_without_RPBE": [0.0, 0.0, 0.0]}}}, "in_rev-vdW-DF2": {"apart": {"Ru(C2H5)Cp(CO)2*": "Ru to 4 Ru; C to 1 Ru; C to 2 Ru (×2); H to 1 Ru; O to 2 Ru; C to 3 Ru; O to 1 Ru", "Ru(cyclo[CCHCHCHCH])(C2H5)(CO)2*": "Ru to 4 Ru; C to 1 Ru (×6); C to 3 Ru", "H*": "H to 3 Ru"}, "along_the_path": {"before": {"eV_against_the_top_on_the_structures_mesh": -0.29, "parting_C15–H16_Å": 1.15, "bonded": "Ru to 4 Ru; C to 1 Ru (×2); C to 2 Ru (×3); H to 1 Ru; O to 2 Ru; O to 1 Ru"}, "top": {"eV_against_the_top_on_the_structures_mesh": 0.0, "parting_C15–H16_Å": 1.54, "bonded": "Ru to 4 Ru; C to 1 Ru (×2); C to 2 Ru (×3); H to 1 Ru; O to 2 Ru; O to 1 Ru"}, "after": {"eV_against_the_top_on_the_structures_mesh": -0.56, "parting_C15–H16_Å": 3.1, "bonded": "Ru to 4 Ru; C to 1 Ru (×2); C to 2 Ru (×3); H to 3 Ru; O to 2 Ru; O to 1 Ru"}}, "at_the_top": {"bonds_to_the_slab_Å": {"Ru1–Ru(s)": [2.59, 2.68, 2.71, 2.77], "C13–Ru(s)": [2.2], "C15–Ru(s)": [2.09, 2.2], "H16–Ru(s)": [1.71], "C17–Ru(s)": [2.33], "C19–Ru(s)": [2.03, 2.04], "O20–Ru(s)": [2.24, 2.28], "C21–Ru(s)": [2.09, 2.27], "O22–Ru(s)": [2.19]}, "own_bonds_Å": {"Ru1–C2": 2.19, "C2–C5": 1.52, "Ru1–C9": 2.22, "Ru1–C11": 2.33, "C9–C11": 1.44, "C11–C13": 1.49, "C13–C15": 1.47, "C9–C17": 1.46, "C15–C17": 1.44, "Ru1–C19": 2.08, "C19–O20": 1.31, "Ru1–C21": 2.01, "C21–O22": 1.24}, "bader_charge_e": -1.5, "bader_charges_e": {"Ru1": 0.56, "C2": -0.13, "C5": 0.03, "C9": -0.11, "C11": -0.12, "C13": -0.15, "C15": -0.25, "C17": -0.11, "C19": 0.27, "O20": -1.05, "C21": 0.45, "O22": -1.07}, "work_function_eV": {"clean": 5.2, "with_it": 4.8}, "d_band_centre_of_the_bonded_atoms_when_clean_eV": -1.38, "largest_move_of_a_slab_atom_Å": 0.14, "wavenumbers_cm-1": "968i 75 90 98 125 146 155 168 179 193 206 232 252 262 283 293 299 309 317 373 383 397 428 440 467 475 523 536 568 664 687 734 761 776 805 854 909 931 950 969 1001 1008 1035 1125 1144 1173 1200 1225 1260 1288 1338 1354 1413 1443 1449 1452 1673 2905 2913 2945 2968 2992 3013 3020 3093 3136", "structure_Å": "Ru1 0.00 0.00 1.78; C2 1.06 0.01 3.70; H3 2.12 -0.07 3.41; H4 0.78 -0.93 4.19; C5 0.86 1.20 4.62; H6 1.55 1.12 5.48; H7 -0.16 1.25 5.04; H8 1.08 2.16 4.12; C9 -1.80 -0.12 3.07; H10 -1.49 -0.57 4.02; C11 -1.69 1.28 2.76; H12 -1.24 2.02 3.41; C13 -2.81 1.66 1.85; H14 -3.37 2.57 2.10; C15 -3.52 0.40 1.54; H16 -5.03 0.62 1.39; C17 -2.86 -0.67 2.24; H18 -3.29 -1.67 2.41; C19 1.31 1.51 1.21; O20 2.12 2.45 1.59; C21 1.14 -1.64 1.56; O22 2.02 -2.30 2.14; Ru(s) 1.77 0.13 -0.22; Ru(s) 0.02 -1.97 -0.17; Ru(s) -0.30 1.88 0.02; Ru(s) -2.07 -0.38 0.07; Ru(s) -2.87 2.21 -0.28; Ru(s) -4.64 0.11 -0.20; Ru(s) 3.48 2.21 -0.23; Ru(s) 1.42 3.95 0.08; Ru(s) 2.66 -2.40 0.05"}}, "notes": ["Whatever has over nine atoms other than H is in a wider cell than the rest. Each energy is taken against its own cell's clean slab."], "doubts": ["Some of these results are doubtful; see the notes after them."], "notes_on_the_results": {"doubts": ["Ru(cyclo[CCHCHCHCH])(C2H5)(CO)2* has a ligand that touches its Ru only by another atom than the usual C, which is 2.76 Å away.", "Ru(cyclo[CCHCHCHCH])(C2H5)(CO)2* has a ring that lies on the slab, and holds its Ru by only one carbon, so it's well on the way to splitting."]}, "run_times": ["a search for a fragment's poses with the learned potential PET-MAD (118 atoms): 1,679 s on 16 vCPUs (Intel Xeon).", "a search for a step's saddles with the learned potential PET-MAD, 2 runs (118 atoms): 519 to 1,037 s each on 16 vCPUs (AMD EPYC).", "rev-vdW-DF2 search for a saddle and its ends in our DFT code, with the learned potential PET-MAD choosing the steps, 2 runs (118 atoms): 4,285 to 4,921 s each on 16 vCPUs (AMD EPYC, Intel Xeon).", "rev-vdW-DF2 relaxation of a slab in our DFT code (96 atoms): 107 s on 16 vCPUs (Intel Xeon).", "rev-vdW-DF2 single point on a slab in our DFT code, with a search for lower electronic states, 3 runs (96 to 118 atoms): 45 to 1,013 s each on 16 vCPUs (AMD EPYC, Intel Xeon).", "r²SCAN+rVV10 single point on a slab in our DFT code, with a search for lower electronic states, 2 runs (96 to 118 atoms): 422 to 1,045 s each on 16 vCPUs (Intel Xeon).", "optB88-vdW single point on a slab in our DFT code, with a search for lower electronic states, 2 runs (96 to 118 atoms): 58 to 102 s each on 16 vCPUs (AMD EPYC, Intel Xeon).", "RPBE single point on a slab in our DFT code, with a search for lower electronic states, 2 runs (96 to 118 atoms): 39 to 43 s each on 16 vCPUs (AMD EPYC).", "searches for saddles and their ends with a learned potential, and not DFT (118 atoms): 21 s on one shared H100.", "rev-vdW-DF2 force constants of an adsorbate by finite differences in our DFT code, 4 runs (118 atoms): 1,044 to 1,392 s each on 16 vCPUs (AMD EPYC)."]}